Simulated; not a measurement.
{"formula": "ScMg", "space_group": "Pm-3m", "property": "magnetic ground state among collinear orders", "method": {"name": "r²SCAN", "program": "dft", "known_error": "On metals with no moment on V to Ni or in an f shell in our tests, it told rightly whether a magnet has a net moment or is an antiferromagnet in 4 of 7, gave moments to 7 of 18 that have no magnetic order, and made weak magnets' moments several times too large."}, "notes": ["The moments are spins alone, and a site's is that within a sphere whose radius is about 0.4 of its atom's shortest bond."], "caution": "Some of these results are doubtful; see the notes after them.", "structure": {"cell": {"a": 3.598}, "sites": [["Sc", "1a", 0, 0, 0], ["Mg", "1b", 0.5, 0.5, 0.5]], "relaxed_in": "r²SCAN", "starting_structure": "a calculated one from the Materials Project"}, "values": {"magnetic_order": "antiferromagnetic", "kind_of_order_is_decided_in_this_method": false, "net_moment_μB_per_formula_unit": 0.0, "site_moments_μB": {"Sc": [0.19, -0.19]}, "list_of_orders": [{"order": "the ground state's order (spins opposed in 1/3 of the Sc–Sc pairs at 3.60 Å)", "energy_meV_per_magnetic_atom": -2.0}, {"order": "no moments", "energy_meV_per_magnetic_atom": 0}]}, "ground_state": {"method": "r²SCAN", "program": "dft", "energy_above_hull_meV_per_atom": 0}, "notes_on_the_results": {"notes": ["By their coarse meshes of k-points, the list's energies can be several meV off.", "The magnetic order is undecided, since the lowest states are too close to rank with confidence. The values are for one of them. Spins are opposed in 1/3 of the Sc–Sc pairs at 3.60 Å and in 2/3 at 5.09 Å. The spins form alternating (100) layers, 3.6 Å apart. DFT often gives a metal weak moments that the real one lacks, so this one's may not be real.", "This is the lowest state found from five collinear starts. The list's distances and energies, per Sc, are from rougher runs with fewer k-points, on the structure relaxed from parallel spins. With the two compared states relaxed and with the full k-points, this state lies 2.9 meV per Sc below the state without moments.", "In its magnetic order, a distortion strains the crystal by up to 0.8%, which is averaged out in the structure that is given."]}}